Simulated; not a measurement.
{"formula": "Na4Al3Si3O12", "space_group": "P-43n", "property": "orbital make-up of the electronic states", "method": {"name": "r²SCAN, with Löwdin's projections of the states", "program": "our DFT code", "known_error": "In our tests on 61 crystals, our DFT code and VASP agreed within 0.05 eV on a centre and 1 point on a share nine times in ten, but another choice of orbitals often changes a share by 10 to 60% of itself, and typically moves a centre by 0.1 eV, or by 0.3 for an early metal's d and 0.7 for a metal's p."}, "notes": ["Our DFT code projects the states on free atoms' orbitals, made orthogonal by Löwdin's method, and our own script averages over energy, so counts and shares are approximate.", "A shell's centre is the mean energy of the middle 80% of its filled states, over all its element's atoms, and its marks are the means around their 10% and 90% points. Its count includes its share of the bonds, so a formally empty shell has one too.", "What a shell has below the lowest energy that is counted, as in the 2s bands of N, O and F, is left out, so its count can be short.", "Energies are from the valence-band top, and states are counted down to −12 eV. A shell may have gaps between its marks, so its centre is a mean and needn't be a level. Weight in a distant band can pull a mark far out, and the centre too.", "The shares of the highest filled and the lowest empty state are means over any states that are degenerate with them. Those within 0.3 eV can differ, since a flatter band nearby can outweigh that state.", "The remaining notes are on the crystal's structure and ground state.", "r²SCAN can choose the wrong magnetic order, or give one to a crystal that really has none."], "caution": "Some of these results are doubtful; see the notes after them.", "structure": {"cell": {"a": 8.865}, "sites": [["Na", "8e", 0.176, 0.176, 0.176], ["Al", "6c", 0.25, 0.5, 0], ["Si", "6d", 0.25, 0, 0.5], ["O", "24i", 0.0647, 0.3615, 0.6488]], "relaxed_in": "r²SCAN", "starting_structure": "a calculated one from the Materials Project"}, "values": {"filled_shells": {"Al 3p": {"electrons_per_atom": 0.7, "centre_eV": -7.38, "lower_mark_eV": -9.4, "upper_mark_eV": -5.3}, "Si 3p": {"electrons_per_atom": 0.9, "centre_eV": -7.89, "lower_mark_eV": -9.1, "upper_mark_eV": -5.9}, "O 2p": {"electrons_per_atom": 5.2, "centre_eV": -6.31, "lower_mark_eV": -9.3, "upper_mark_eV": -4.6}}, "shares_within_0.3_eV_of_the_valence_band_top_percent": {"O 2p": 6, "Al 3p": 1, "the rest": 93}, "shares_within_0.3_eV_of_the_conduction_band_bottom_percent": {"O 2p": 6, "Al 3p": 2, "the rest": 92}, "shares_of_the_highest_filled_state_percent": {"O 2p": 7, "Al 3p": 1, "the rest": 92}, "shares_of_the_lowest_empty_state_percent": {"O 2p": 5, "Al 3p": 2, "the rest": 93}}, "ground_state": {"method": "r²SCAN", "program": "our DFT code", "energy_above_hull_meV_per_atom": 25, "magnetic_order": "antiferromagnetic"}, "notes_on_the_results": {"notes": ["The rest of the states lies in shells that aren't named, such as most elements' outer s, or in no orbital, as between the atoms. At the valence-band top and conduction-band bottom it is so large that the named shells are a poor description. Most metals' empty p shells aren't projected on, so their neighbours' counts and shares take in part of that weight.", "The remaining notes are on the crystal's structure and ground state.", "Each spin is spread over several atoms or lies between them. The spin density's absolute value adds up to 0.91 μB per formula unit, and the moments within atomic spheres, without their signs, to 0.04. The state that counts as parallel spins has a net moment of 1.00 μB per formula unit."]}, "run_times": {"this_property": ["Our DFT code, r²SCAN single point with density of states (44 atoms, 4×4×4 k-mesh, 7×7×7 k-mesh for the density of states, spin-polarised): 4.0 min on 16 vCPUs (Intel Xeon)."]}}